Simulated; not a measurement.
{"material": "amorphous Ge₁₄Se₈₆", "family": "selector and phase-change alloys", "design": {"base": "Se", "second": "Ge", "second_percent": 14, "third": null, "third_percent": 0, "fourth": null, "fourth_percent": 0}, "nominal_atomic_percent": {"Ge": 14.0, "Se": 86.0}, "method": "One cell of this glass, which learned potentials quenched from the melt and DFT then relaxed. One cell's values scatter about the glass's. The melts were cooled under a load, which was chosen to bring six trial glasses near their measured densities. So fast a quench leaves more disorder than a real glass has, and the composition may really crystallise or unmix. VASP then calculated the cells in r²SCAN+rVV10 at one k-point, without spin. A cell counts as relaxed if no force is over 0.15 eV/Å. A learned potential proposes how the ions follow a strain or a field, and directions in which it slides are pinned. That can leave one cell's modulus a fifth too high. The moduli are Voigt's averages, an upper bound. Neighbours are counted within 0.4 Å of the sum of their covalent radii but not across four-membered rings, and their means are over the atoms. The mean bond length averages each kind of bond's median. The formation energy is from the elements' crystals and molecules, whose runs had their own cutoff and k-meshes, with no correction. The electrons' responses are plain r²SCAN's. The spectrum is of independent electrons on a finer mesh, with the empty bands raised by HSE06's shift. Tauc's line is fitted where α is 100,000 to 400,000 per cm. The index is at 1550 nm, from that spectrum alone. The index leaves out the defects' absorption, below the Tauc gap or under 0.25 eV in r²SCAN. A nearly gapless cell's index can be a fifth from the others'.", "check_against_measurements": {"summary": "Against measurements on chalcogenide films and glasses, this method's mean error, and its root-mean-square error in a change, were: density 3% low and 4% (32 cases, and 1 with no value); Young's modulus 14% low and 20% (32 cases); index 7% high and 11% (18 cases); dielectric constant κ 4% high and 24% (8 cases, and 2 with no value); Tauc gap 22% low and 29% (27 cases). Over amorphous materials of all sorts, they were 1% high and 2% for 50 bond lengths, and 1% high and 13% for 53 coordination numbers. Between like materials the Tauc gap did no better than predicting no change. There were too few cases to judge dielectric constant κ. No formation energy or thermal conductivity was compared.", "properties": {"density": {"bar": "met", "least_change_taken_as_resolved": "10%"}, "Young's modulus": {"bar": "missed, with an error in a change of 20%, against a bar of 13% and 44% for predicting no change", "least_change_taken_as_resolved": "22%"}, "refractive index": {"bar": "missed, with an error in a change of 11%, against a bar of 3.5% and 22% for predicting no change", "least_change_taken_as_resolved": "13%"}, "mean bond length": {"bar": "missed, with an error in a change of 2.7% among films, against a bar of 2% and 22% for predicting no change", "least_change_taken_as_resolved": "4%"}, "mean coordination number": {"bar": "missed, with an error in a change of 13% (15% among films), against a bar of 10% and 69% for predicting no change", "least_change_taken_as_resolved": "17%"}}, "failed": {"Tauc gap, between like materials": "an error in a change of 29%, against a bar of 9% and 24% for predicting no change"}}, "atoms_in_the_cell": {"Ge": 14, "Se": 86}, "density_g_per_cm3": 4.161, "youngs_modulus_gpa": 11.893, "mean_coordination": 2.28, "mean_bond_length_angstrom": 2.374, "formation_energy_ev_per_atom": -0.032, "static_dielectric_constant": 8.231, "refractive_index": 2.546, "tauc_gap_ev": 1.554, "bulk_modulus_gpa": 11.0, "shear_modulus_gpa": 4.506, "electronic_dielectric_constant": 6.463, "hse06_gap_between_levels_at_gamma_ev": 1.815, "failures": [], "structure_from_the_learned_potential": {"cubic_cell_side_angstrom": 14.558, "positions_angstrom": {"Ge": [[14.48, 6.965, 9.148], [9.894, 2.014, 2.16], [3.692, 12.769, 2.255], [12.224, 9.431, 3.163], [6.097, 11.187, 14.518], [12.821, 12.838, 3.207], [11.747, 11.641, 9.019], [7.825, 2.871, 8.399], [1.673, 14.087, 0.469], [3.856, 10.503, 12.055], [0.864, 6.437, 5.56], [6.329, 5.06, 10.674], [8.017, 2.436, 4.875], [12.974, 0.46, 8.331]], "Se": [[14.422, 0.025, 3.575], [14.419, 0.804, 1.369], [2.928, 10.432, 7.828], [5.672, 11.483, 2.292], [8.027, 0.251, 5.822], [1.634, 2.897, 5.118], [12.323, 13.049, 7.176], [13.37, 3.991, 7.632], [8.666, 0.662, 8.076], [2.377, 2.137, 10.351], [5.306, 5.578, 2.308], [3.807, 0.328, 1.157], [4.752, 10.601, 6.438], [1.718, 11.868, 1.31], [8.005, 6.128, 9.378], [9.414, 11.881, 9.454], [11.673, 2.356, 7.653], [2.072, 7.834, 2.621], [0.412, 9.369, 12.045], [3.256, 0.932, 12.116], [14.241, 3.432, 12.347], [9.662, 14.192, 2.208], [2.04, 3.43, 0.663], [7.887, 2.898, 1.241], [10.189, 9.146, 12.39], [10.649, 7.205, 0.849], [10.183, 3.081, 4.244], [5.958, 2.853, 9.835], [1.781, 8.525, 4.865], [10.722, 13.485, 4.162], [5.421, 12.276, 9.751], [8.27, 11.944, 13.988], [1.845, 4.915, 3.979], [12.085, 7.61, 12.13], [5.144, 3.369, 13.374], [0.108, 4.471, 14.39], [13.595, 10.919, 4.373], [4.324, 0.964, 6.826], [11.998, 10.124, 0.884], [12.571, 5.561, 9.319], [8.111, 9.159, 6.926], [11.672, 3.038, 0.994], [4.644, 6.472, 6.755], [11.903, 9.319, 8.511], [1.227, 11.95, 7.276], [9.889, 9.276, 3.646], [12.594, 0.033, 10.661], [5.131, 7.824, 8.727], [7.155, 3.975, 6.412], [8.928, 9.605, 9.112], [13.123, 12.315, 10.838], [3.63, 4.945, 14.382], [9.475, 4.273, 9.415], [11.889, 1.643, 13.699], [13.038, 6.311, 5.19], [4.34, 7.699, 2.006], [4.362, 6.393, 10.403], [1.363, 14.148, 12.682], [7.053, 6.317, 3.834], [6.23, 12.125, 7.643], [0.644, 0.921, 7.595], [14.241, 9.084, 8.115], [6.52, 2.171, 3.017], [3.606, 8.755, 13.608], [5.778, 7.732, 5.145], [3.085, 13.092, 4.495], [9.673, 7.981, 5.614], [11.574, 5.889, 13.635], [1.837, 10.818, 10.863], [5.949, 8.836, 13.942], [1.579, 4.213, 11.148], [7.707, 14.21, 14.375], [3.9, 3.057, 5.964], [5.118, 14.19, 5.063], [1.562, 13.742, 8.834], [4.492, 12.426, 13.276], [12.791, 12.383, 0.867], [0.95, 7.194, 11.324], [10.486, 2.622, 12.031], [5.847, 10.143, 10.77], [13.174, 7.234, 3.022], [9.261, 0.747, 11.317], [1.514, 5.829, 7.781], [8.925, 7.927, 13.923], [7.138, 0.644, 12.324], [6.896, 4.869, 12.989]]}}, "structure_relaxed_by_dft": {"cubic_cell_side_angstrom": 14.606, "positions_angstrom": {"Ge": [[14.518, 6.995, 9.169], [9.957, 2.068, 2.193], [3.691, 12.837, 2.226], [12.301, 9.462, 3.192], [6.107, 11.224, 14.533], [12.858, 12.888, 3.188], [11.805, 11.686, 9.061], [7.8, 2.901, 8.443], [1.669, 14.135, 0.408], [3.911, 10.473, 12.053], [0.937, 6.48, 5.586], [6.338, 5.078, 10.748], [8.044, 2.413, 4.927], [13.024, 0.453, 8.322]], "Se": [[14.387, 0.108, 3.479], [14.413, 0.784, 1.24], [2.996, 10.528, 7.829], [5.687, 11.565, 2.253], [8.039, 0.241, 5.897], [1.576, 2.931, 5.133], [12.449, 13.05, 7.19], [13.467, 3.988, 7.747], [8.662, 0.687, 8.141], [2.343, 2.127, 10.337], [5.379, 5.63, 2.319], [3.777, 0.365, 1.124], [4.905, 10.717, 6.55], [1.715, 11.926, 1.276], [7.993, 6.155, 9.426], [9.475, 12.017, 9.421], [11.71, 2.374, 7.737], [2.141, 7.846, 2.668], [0.44, 9.439, 12.035], [3.254, 0.955, 12.115], [14.274, 3.421, 12.349], [9.781, 14.284, 2.153], [2.009, 3.451, 0.679], [7.925, 2.954, 1.328], [10.12, 9.135, 12.413], [10.66, 7.146, 0.75], [10.225, 3.069, 4.313], [5.926, 2.881, 9.892], [1.853, 8.574, 4.913], [10.757, 13.532, 4.14], [5.488, 12.353, 9.904], [8.301, 12.002, 14.042], [1.94, 4.952, 4.016], [12.077, 7.691, 12.066], [5.226, 3.32, 13.478], [0.136, 4.509, 14.361], [13.682, 10.973, 4.36], [4.283, 0.902, 6.874], [11.907, 10.199, 0.94], [12.646, 5.549, 9.448], [8.147, 9.12, 6.943], [11.732, 3.098, 1.001], [4.621, 6.389, 6.843], [11.913, 9.352, 8.579], [1.264, 11.989, 7.194], [9.978, 9.29, 3.726], [12.629, 0.039, 10.653], [5.058, 7.804, 8.773], [7.134, 3.97, 6.439], [8.944, 9.738, 9.107], [13.14, 12.357, 10.908], [3.687, 4.899, 14.482], [9.467, 4.305, 9.445], [11.864, 1.663, 13.773], [13.165, 6.326, 5.186], [4.402, 7.746, 2.041], [4.369, 6.414, 10.522], [1.419, 14.139, 12.647], [7.078, 6.361, 3.915], [6.235, 12.353, 7.76], [0.653, 0.921, 7.589], [14.277, 9.137, 8.171], [6.605, 1.999, 3.04], [3.61, 8.778, 13.656], [5.723, 7.697, 5.23], [3.062, 13.129, 4.459], [9.786, 7.996, 5.71], [11.608, 5.947, 13.54], [1.887, 10.849, 10.863], [5.958, 8.854, 14.002], [1.57, 4.197, 11.135], [7.702, 14.255, 14.439], [3.813, 3.01, 6.075], [5.108, 14.223, 5.073], [1.513, 13.722, 8.805], [4.514, 12.437, 13.279], [12.833, 12.401, 0.858], [0.965, 7.247, 11.329], [10.434, 2.674, 12.127], [5.915, 10.145, 10.78], [13.247, 7.265, 3.018], [9.295, 0.775, 11.374], [1.496, 5.822, 7.825], [8.907, 7.84, 13.879], [7.157, 0.611, 12.37], [6.939, 4.848, 13.068]]}}, "run_times": ["melt and quench on a learned NEP in LAMMPS, and an anneal on PET-MAD-S 1.6, 6 runs (100 atoms): 699 to 1,365 s each on 4 vCPUs (AMD EPYC, Intel Xeon).", "r²SCAN+rVV10 relaxation in VASP, 6 runs (100 atoms): 446 to 1,259 s each on 16 vCPUs (AMD EPYC, Intel Xeon).", "r²SCAN response to a field in VASP, 4 runs (100 atoms): 1,027 to 1,659 s each on 16 vCPUs (AMD EPYC, Intel Xeon).", "r²SCAN+rVV10 force constants in VASP, 4 runs (100 atoms): 539 to 782 s each on 16 vCPUs (AMD EPYC).", "r²SCAN+rVV10 elastic constants in VASP, 6 runs (100 atoms): 654 to 1,096 s each on 16 vCPUs (AMD EPYC, Intel Xeon).", "HSE06 levels in VASP, 4 runs (100 atoms): 223 to 268 s each on 16 vCPUs (AMD EPYC, Intel Xeon).", "r²SCAN optical spectrum in VASP, 4 runs (100 atoms): 418 to 895 s each on 16 vCPUs (AMD EPYC, Intel Xeon)."]}